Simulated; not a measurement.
{"formula": "CaCu2O3", "space_group": "Pmmn", "property": "electronic permittivity and Born charges", "method": {"name": "HSE06 perturbation theory, with the ions held, on the structure from r²SCAN, in its magnetic order and averaged over that order's domains", "program": "our DFT code", "known_error": "In our tests of HSE06 on 15 magnetic insulators, beside four in which it gave no value or didn't finish, the electronic permittivity was typically 6% from the measured one, and no crystal's mean error was much over 10%, except in two compounds of Eu, whose values were 20 and 51% too high."}, "notes": ["The indices and the reflectance, at normal incidence, hold well below the gap and above the vibrations, and the polarisability is by Clausius and Mossotti's relation. A single permittivity is a mean over directions, and the single index and the reflectance follow from the mean electronic permittivity. The principal indices are listed lowest first, and the birefringence is their spread.", "Tensors have x along a and y in the plane of a and b, and a Born tensor is that of the atom at its site's listed position, with a row for each direction of the field. An element's sites are numbered in the structure's order.", "The structure's stability wasn't tested in HSE06.", "The remaining notes are on the crystal's structure and ground state.", "r²SCAN can choose the wrong magnetic order, or give one to a crystal that really has none."], "caution": "Some of these results are doubtful; see the notes after them.", "structure": {"origin_choice": 2, "cell": {"a": 4.046, "b": 10.243, "c": 3.524}, "sites": [["Ca", "2a", 0.25, 0.25, 0.1167], ["Cu", "4e", 0.25, 0.5846, 0.3767], ["O", "2b", 0.25, 0.75, 0.1516], ["O", "4e", 0.25, 0.0844, 0.5912]], "relaxed_in": "r²SCAN", "starting_structure": "a calculated one from the Materials Project"}, "values": {"electronic_permittivity": 4.65, "refractive_index": 2.16, "principal_refractive_indices": [1.853, 2.068, 2.5], "birefringence": 0.648, "reflectance_below_the_gap": 0.134, "electronic_polarisability_Å3_per_formula_unit": 9.57, "electronic_permittivity_tensor": [[6.25, 0, 0], [0, 4.27, 0], [0, 0, 3.43]], "born_charges_e": [{"site": "Ca", "mean": 2.44, "tensor": [[2.33, 0, 0], [0, 2.4, 0], [0, 0, 2.59]]}, {"site": "Cu", "mean": 1.87, "tensor": [[2.66, 0, 0], [0, 2.03, -0.57], [0, -0.37, 0.94]]}, {"site": "O1", "mean": -2.05, "tensor": [[-1.94, 0, 0], [0, -2.54, 0], [0, 0, -1.67]]}, {"site": "O2", "mean": -2.07, "tensor": [[-2.85, 0, 0], [0, -1.96, -0.22], [0, -0.05, -1.4]]}]}, "ground_state": {"method": "r²SCAN", "program": "our DFT code", "energy_above_hull_meV_per_atom": 36, "magnetic_order": "antiferromagnetic"}, "notes_on_the_results": {"notes": ["Where the gap without exact exchange is narrow or closed, as it is here, HSE06's electronic permittivity can be far off.", "The remaining notes are on the crystal's structure and ground state.", "An estimate puts this formula's other structure higher. It rests on a stored DFT result in VASP's r²SCAN, shifted by a fit to the scale of our DFT code's r²SCAN. Only the shift depends on a structure that a learned potential relaxed.", "Without a U, the gap in r²SCAN of a compound with moments on an open d shell can be several times too narrow."]}, "run_times": {"this_property": ["Our DFT code, HSE06 single point (24 atoms, 36 k-points, spin-polarised): 6.5 min on 16 vCPUs (AMD EPYC).", "Our DFT code, HSE06 DFPT permittivity and Born charges with their ground state (24 atoms, 36 k-points, spin-polarised): 2.0 h on 16 vCPUs (AMD EPYC).", "Together these used 34 vCPU-hours."]}}